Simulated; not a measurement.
{"formula": "ScAl3", "space_group": "Pm-3m", "property": "vacancy", "of": {"defect": "Al vacancy", "charge": 0}, "method": {"name": "r²SCAN supercell, relaxed in a fixed cell", "program": "dft", "known_error": "In 25 pure metals the vacancy's energy was 0.3 eV from the measured one on average and up to 1.1 eV off; no alloy or metallic compound was checked, and of magnetic compounds only two oxides, whose O vacancies were 0.3 and 0.9 eV too high."}, "notes": ["It is in a supercell of 48 atoms that repeats every 10.0 Å.", "In the compound the chemical potential of Al is at most its element's, and wherever it is lower, the vacancy costs less by as much."], "caution": "The crystal's structure or ground state is in some doubt; see the notes after the results.", "structure": {"cell": {"a": 4.086}, "sites": [["Sc", "1a", 0, 0, 0], ["Al", "3c", 0, 0.5, 0.5]], "relaxed_in": "r²SCAN", "starting_structure": "a calculated one from the Materials Project"}, "values": {"formation_energy_with_its_atom_put_in_its_element_eV": 1.52, "the_same_with_no_atom_moved_eV": 1.56, "element_as": "fcc Al (space group Fm-3m)", "change_of_net_moment_muB": 0.0}, "ground_state": {"method": "r²SCAN", "program": "dft", "energy_above_hull_meV_per_atom": 0, "magnetic_order": "none"}, "notes_on_the_results": {"notes": ["Relaxing moves the nearest atoms: 4 Sc by 0.01 Å outwards on average; 8 Al by 0.03 Å inwards on average.", "A learned potential (PET-OMat) gave DFT its first guess, and found no other low minimum by pushing the atoms around this vacancy.", "The remaining notes are on the crystal's structure and ground state.", "Learned potentials relaxed some other structures of this formula and put them higher, and DFT didn't calculate them, so one may still be lower."]}, "run_times": {"this_property": ["The learned potential PET-OMat, relaxations of a supercell with a vacancy (47 atoms, 1 defect position): 24 s on 16 vCPUs (AMD EPYC).", "r²SCAN relaxation in a fixed cell, 2 runs (3×3×3 k-mesh, 4 steps): 22 s (47 atoms) and 23 s (48 atoms) on 16 vCPUs (AMD EPYC).", "r²SCAN single point, 4 runs (47 atoms): from 12 s (3×3×3 k-mesh) to 52 s (192 k-points) on 16 vCPUs (AMD EPYC), summing to 2.0 min.", "r²SCAN single point, 2 runs (4 atoms): 5 s (324 k-points) and 13 s (2,304 k-points) on 4 vCPUs (AMD EPYC).", "Together these used 51 vCPU-minutes.", "Its runs, timed or not, include those on the perfect crystal, but not any shared ones behind its element's energy."]}}